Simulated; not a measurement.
{"material": "amorphous Al₀.₆Hf₀.₄O₁.₀₃N₀.₄₄ on GaN", "family": "amorphous insulators on GaN and silicon carbide", "design": {"channel": "GaN", "host": "Al", "guest": "Hf", "share": 0.4, "nitrogen": 0.3}, "what": "one periodic stack of amorphous Al₀.₆Hf₀.₄O₁.₀₃N₀.₄₄ and GaN(0001), with two interfaces", "formula": "Al30Ga120Hf20H18N144O58", "method": "Quenched from the melt with the learned potential PET-MAD, and partly relaxed in r²SCAN with the channel's inner planes held. The barriers use this stack's line-up, HSE06 edges for the channel, and dielectric-dependent PBE0 edges for the vibrating glass. The channel is two mirrored halves, whose backs are capped with hydrogen and face each other across a gap.", "check_against_measurements": {"summary": "Barriers for holes were compared with 18 photoemission values from three groups, mostly of simple oxides on GaN. A change of insulator within one group's values was 0.63 eV off, against 1.03 eV for predicting no change, but among the metal oxides alone it was hardly better than predicting no change. Barriers for electrons failed the same check (1.6 eV off, no better than no change), and oxynitrides, the interface's own dipole and the other properties are unchecked.", "properties": {"barrier for holes": {"bar": "missed, with an error in a change of 0.63 eV, where 0.5 was allowed and predicting no change gives 1.03", "least_change_taken_as_resolved": "0.65 eV"}}, "failed": {"barrier for electrons": "an error in a change of 1.63 eV, against a bar of 0.50 and 1.60 for predicting no change"}}, "known_limit": "Against 12 measured cases on GaN and SiC, ten of this method's conduction edges were within about 0.8 eV, as often high as low. MgO's was about 3 eV too low, and that of an oxide of Al and Ti 1.5 eV too high. So a change in the barrier for electrons between insulators was no better than predicting none.", "caveats": ["By our own rule, a cell is partly crystallised if its cations' strongest Bragg peak is over half a perfect crystal's. Glassy ones have 0.15 to 0.4 of it, and some lie between.", "The hybrid's gaps of these glasses can miss those of real films by about 2 eV either way. Silica's is 9.9 eV against a measured 8.9 (Afanas'ev and Stesmans, 2000), and MgO's barriers on GaN are 2.3 eV for holes and 0.1 for electrons, against a measured 1.2 and 2.8 (Supardan and colleagues, 2019)."], "against_photoemission": "This very pair wasn't compared. In the check's Al₂O₃ on GaN, the insulator's conduction edge over the channel's valence edge is 0.13 eV above the median of 3 series of measurements (whose values span 0.8 eV), and the barrier for holes is within 0.1 eV of the median of 2 series of measurements (whose values span 0.8 eV). In the check's Al₀.₆₄Ti₀.₃₆O₁.₆₈ on GaN, the insulator's conduction edge over the channel's valence edge is 1.55 eV above one group's measured value, and the barrier for holes is 0.66 eV above one group's measured value. Nitrogen moves the valence edge, and this design may miss by another amount.", "quench_ps": 13.8, "partly_crystallised": false, "strongest_bragg_peak_of_the_cations": 0.233, "barriers_ev": {"electrons": 1.611, "holes": 0.258}, "r2scan_gap_at_one_k_point_ev": 1.779, "largest_force_left_ev_angstrom": 0.102, "structure_from_learned_potential": {"lattice_angstrom": [[9.567, 5.524, 0.0], [-9.567, 5.524, 0.0], [0.0, 0.0, 46.115]], "sites_fractional": [["Ga", 0.9951, 0.5006, 0.6048], ["Ga", 0.1594, 0.8307, 0.6047], ["Ga", 0.9927, 0.9979, 0.6089], ["Ga", 0.1601, 0.3325, 0.6065], ["Ga", 0.3316, 0.6708, 0.6087], ["Ga", 0.3261, 0.1672, 0.6089], ["Ga", 0.4978, 0.5053, 0.6097], ["Ga", 0.6655, 0.8366, 0.6124], ["Ga", 0.4923, 0.0022, 0.608], ["Ga", 0.6582, 0.337, 0.6076], ["Ga", 0.8289, 0.6673, 0.6115], ["Ga", 0.8217, 0.1629, 0.6071], ["N", 0.1643, 0.6659, 0.5933], ["N", 0.3257, 0.0002, 0.5935], ["N", 0.1588, 0.1646, 0.5944], ["N", 0.3288, 0.5005, 0.5954], ["N", 0.5006, 0.8382, 0.5953], ["N", 0.4903, 0.3356, 0.5944], ["N", 0.6656, 0.6708, 0.5958], ["N", 0.8287, 0.9999, 0.5949], ["N", 0.6589, 0.1695, 0.5944], ["N", 0.8276, 0.5019, 0.5944], ["N", 0.9921, 0.8322, 0.5947], ["N", 0.9919, 0.3309, 0.594], ["Ga", 0.1675, 0.6667, 0.5512], ["Ga", 0.3332, 0.0007, 0.5516], ["Ga", 0.1658, 0.1657, 0.5521], ["Ga", 0.3337, 0.5004, 0.5524], ["Ga", 0.5012, 0.8343, 0.5529], ["Ga", 0.4982, 0.3339, 0.5522], ["Ga", 0.667, 0.6678, 0.5532], ["Ga", 0.8323, 0.999, 0.5525], ["Ga", 0.6654, 0.1671, 0.552], ["Ga", 0.8318, 0.5008, 0.552], ["Ga", 0.9978, 0.8329, 0.5521], ["Ga", 0.9989, 0.3325, 0.5515], ["N", 0.0, 0.5, 0.5382], ["N", 0.1667, 0.8333, 0.5382], ["N", 0.0, 0.0, 0.5382], ["N", 0.1667, 0.3333, 0.5382], ["N", 0.3333, 0.6667, 0.5382], ["N", 0.3333, 0.1667, 0.5382], ["N", 0.5, 0.5, 0.5382], ["N", 0.6667, 0.8333, 0.5382], ["N", 0.5, 0.0, 0.5382], ["N", 0.6667, 0.3333, 0.5382], ["N", 0.8333, 0.6667, 0.5382], ["N", 0.8333, 0.1667, 0.5382], ["Ga", 0.0, 0.5, 0.4958], ["Ga", 0.1667, 0.8333, 0.4958], ["Ga", 0.0, 0.0, 0.4958], ["Ga", 0.1667, 0.3333, 0.4958], ["Ga", 0.3333, 0.6667, 0.4958], ["Ga", 0.3333, 0.1667, 0.4958], ["Ga", 0.5, 0.5, 0.4958], ["Ga", 0.6667, 0.8333, 0.4958], ["Ga", 0.5, 0.0, 0.4958], ["Ga", 0.6667, 0.3333, 0.4958], ["Ga", 0.8333, 0.6667, 0.4958], ["Ga", 0.8333, 0.1667, 0.4958], ["N", 0.1667, 0.6667, 0.4819], ["N", 0.3333, 1.0, 0.4819], ["N", 0.1667, 0.1667, 0.4819], ["N", 0.3333, 0.5, 0.4819], ["N", 0.5, 0.8333, 0.4819], ["N", 0.5, 0.3333, 0.4819], ["N", 0.6667, 0.6667, 0.4819], ["N", 0.8333, 1.0, 0.4819], ["N", 0.6667, 0.1667, 0.4819], ["N", 0.8333, 0.5, 0.4819], ["N", 0.0, 0.8333, 0.4819], ["N", 1.0, 0.3333, 0.4819], ["Ga", 0.1667, 0.6667, 0.4395], ["Ga", 0.3333, 1.0, 0.4395], ["Ga", 0.1667, 0.1667, 0.4395], ["Ga", 0.3333, 0.5, 0.4395], ["Ga", 0.5, 0.8333, 0.4395], ["Ga", 0.5, 0.3333, 0.4395], ["Ga", 0.6667, 0.6667, 0.4395], ["Ga", 0.8333, 1.0, 0.4395], ["Ga", 0.6667, 0.1667, 0.4395], ["Ga", 0.8333, 0.5, 0.4395], ["Ga", 0.0, 0.8333, 0.4395], ["Ga", 1.0, 0.3333, 0.4395], ["N", 0.0, 0.5, 0.4256], ["N", 0.1667, 0.8333, 0.4256], ["N", 0.0, 0.0, 0.4256], ["N", 0.1667, 0.3333, 0.4256], ["N", 0.3333, 0.6667, 0.4256], ["N", 0.3333, 0.1667, 0.4256], ["N", 0.5, 0.5, 0.4256], ["N", 0.6667, 0.8333, 0.4256], ["N", 0.5, 0.0, 0.4256], ["N", 0.6667, 0.3333, 0.4256], ["N", 0.8333, 0.6667, 0.4256], ["N", 0.8333, 0.1667, 0.4256], ["Ga", 0.0, 0.5, 0.3831], ["Ga", 0.1667, 0.8333, 0.3831], ["Ga", 0.0, 0.0, 0.3831], ["Ga", 0.1667, 0.3333, 0.3831], ["Ga", 0.3333, 0.6667, 0.3831], ["Ga", 0.3333, 0.1667, 0.3831], ["Ga", 0.5, 0.5, 0.3831], ["Ga", 0.6667, 0.8333, 0.3831], ["Ga", 0.5, 0.0, 0.3831], ["Ga", 0.6667, 0.3333, 0.3831], ["Ga", 0.8333, 0.6667, 0.3831], ["Ga", 0.8333, 0.1667, 0.3831], ["N", 0.1667, 0.6667, 0.3693], ["N", 0.3333, 1.0, 0.3693], ["N", 0.1667, 0.1667, 0.3693], ["N", 0.3333, 0.5, 0.3693], ["N", 0.5, 0.8333, 0.3693], ["N", 0.5, 0.3333, 0.3693], ["N", 0.6667, 0.6667, 0.3693], ["N", 0.8333, 1.0, 0.3693], ["N", 0.6667, 0.1667, 0.3693], ["N", 0.8333, 0.5, 0.3693], ["N", 0.0, 0.8333, 0.3693], ["N", 1.0, 0.3333, 0.3693], ["H", 0.3333, 1.0, 0.3471], ["H", 0.1667, 0.1667, 0.3471], ["H", 0.3333, 0.5, 0.3471], ["H", 0.5, 0.8333, 0.3471], ["H", 0.6667, 0.6667, 0.3471], ["H", 0.6667, 0.1667, 0.3471], ["H", 0.8333, 0.5, 0.3471], ["H", 0.0, 0.8333, 0.3471], ["H", 1.0, 0.3333, 0.3471], ["Ga", 0.0081, 0.4978, 0.0001], ["Ga", 0.1717, 0.8361, 0.0075], ["Ga", 0.003, 0.0032, 0.0018], ["Ga", 0.1683, 0.3284, 0.9994], ["Ga", 0.3459, 0.6721, 0.0003], ["Ga", 0.3426, 0.1717, 0.0006], ["Ga", 0.507, 0.5019, 0.9978], ["Ga", 0.676, 0.8379, 0.0018], ["Ga", 0.5061, 0.0015, 0.999], ["Ga", 0.6754, 0.3357, 0.9979], ["Ga", 0.8378, 0.6662, 0.9975], ["Ga", 0.837, 0.1729, 0.0007], ["N", 0.1745, 0.6687, 0.0133], ["N", 0.3391, 0.0013, 0.0146], ["N", 0.1728, 0.1658, 0.0148], ["N", 0.3384, 0.5001, 0.012], ["N", 0.5083, 0.8365, 0.0145], ["N", 0.5101, 0.3398, 0.0137], ["N", 0.6732, 0.6682, 0.0128], ["N", 0.8378, 0.0041, 0.0152], ["N", 0.6676, 0.1688, 0.0145], ["N", 0.8429, 0.5041, 0.0128], ["N", 0.0016, 0.8322, 0.0134], ["N", 0.0071, 0.3356, 0.0151], ["Ga", 0.1673, 0.6648, 0.057], ["Ga", 0.3363, 0.0024, 0.0573], ["Ga", 0.1677, 0.1671, 0.0566], ["Ga", 0.3342, 0.4992, 0.0555], ["Ga", 0.5013, 0.8344, 0.0566], ["Ga", 0.5023, 0.335, 0.0558], ["Ga", 0.667, 0.6661, 0.0558], ["Ga", 0.8335, 0.001, 0.057], ["Ga", 0.6669, 0.1675, 0.0562], ["Ga", 0.8339, 0.5, 0.0555], ["Ga", 0.998, 0.8327, 0.057], ["Ga", 0.0008, 0.333, 0.0567], ["N", 0.0, 0.5, 0.0702], ["N", 0.1667, 0.8333, 0.0702], ["N", 0.0, 0.0, 0.0702], ["N", 0.1667, 0.3333, 0.0702], ["N", 0.3333, 0.6667, 0.0702], ["N", 0.3333, 0.1667, 0.0702], ["N", 0.5, 0.5, 0.0702], ["N", 0.6667, 0.8333, 0.0702], ["N", 0.5, 0.0, 0.0702], ["N", 0.6667, 0.3333, 0.0702], ["N", 0.8333, 0.6667, 0.0702], ["N", 0.8333, 0.1667, 0.0702], ["Ga", 0.0, 0.5, 0.1126], ["Ga", 0.1667, 0.8333, 0.1126], ["Ga", 0.0, 0.0, 0.1126], ["Ga", 0.1667, 0.3333, 0.1126], ["Ga", 0.3333, 0.6667, 0.1126], ["Ga", 0.3333, 0.1667, 0.1126], ["Ga", 0.5, 0.5, 0.1126], ["Ga", 0.6667, 0.8333, 0.1126], ["Ga", 0.5, 0.0, 0.1126], ["Ga", 0.6667, 0.3333, 0.1126], ["Ga", 0.8333, 0.6667, 0.1126], ["Ga", 0.8333, 0.1667, 0.1126], ["N", 0.1667, 0.6667, 0.1265], ["N", 0.3333, 1.0, 0.1265], ["N", 0.1667, 0.1667, 0.1265], ["N", 0.3333, 0.5, 0.1265], ["N", 0.5, 0.8333, 0.1265], ["N", 0.5, 0.3333, 0.1265], ["N", 0.6667, 0.6667, 0.1265], ["N", 0.8333, 1.0, 0.1265], ["N", 0.6667, 0.1667, 0.1265], ["N", 0.8333, 0.5, 0.1265], ["N", 0.0, 0.8333, 0.1265], ["N", 1.0, 0.3333, 0.1265], ["Ga", 0.1667, 0.6667, 0.169], ["Ga", 0.3333, 1.0, 0.169], ["Ga", 0.1667, 0.1667, 0.169], ["Ga", 0.3333, 0.5, 0.169], ["Ga", 0.5, 0.8333, 0.169], ["Ga", 0.5, 0.3333, 0.169], ["Ga", 0.6667, 0.6667, 0.169], ["Ga", 0.8333, 1.0, 0.169], ["Ga", 0.6667, 0.1667, 0.169], ["Ga", 0.8333, 0.5, 0.169], ["Ga", 0.0, 0.8333, 0.169], ["Ga", 1.0, 0.3333, 0.169], ["N", 0.0, 0.5, 0.1828], ["N", 0.1667, 0.8333, 0.1828], ["N", 0.0, 0.0, 0.1828], ["N", 0.1667, 0.3333, 0.1828], ["N", 0.3333, 0.6667, 0.1828], ["N", 0.3333, 0.1667, 0.1828], ["N", 0.5, 0.5, 0.1828], ["N", 0.6667, 0.8333, 0.1828], ["N", 0.5, 0.0, 0.1828], ["N", 0.6667, 0.3333, 0.1828], ["N", 0.8333, 0.6667, 0.1828], ["N", 0.8333, 0.1667, 0.1828], ["Ga", 0.0, 0.5, 0.2253], ["Ga", 0.1667, 0.8333, 0.2253], ["Ga", 0.0, 0.0, 0.2253], ["Ga", 0.1667, 0.3333, 0.2253], ["Ga", 0.3333, 0.6667, 0.2253], ["Ga", 0.3333, 0.1667, 0.2253], ["Ga", 0.5, 0.5, 0.2253], ["Ga", 0.6667, 0.8333, 0.2253], ["Ga", 0.5, 0.0, 0.2253], ["Ga", 0.6667, 0.3333, 0.2253], ["Ga", 0.8333, 0.6667, 0.2253], ["Ga", 0.8333, 0.1667, 0.2253], ["N", 0.1667, 0.6667, 0.2392], ["N", 0.3333, 1.0, 0.2392], ["N", 0.1667, 0.1667, 0.2392], ["N", 0.3333, 0.5, 0.2392], ["N", 0.5, 0.8333, 0.2392], ["N", 0.5, 0.3333, 0.2392], ["N", 0.6667, 0.6667, 0.2392], ["N", 0.8333, 1.0, 0.2392], ["N", 0.6667, 0.1667, 0.2392], ["N", 0.8333, 0.5, 0.2392], ["N", 0.0, 0.8333, 0.2392], ["N", 1.0, 0.3333, 0.2392], ["H", 0.3333, 1.0, 0.2613], ["H", 0.1667, 0.1667, 0.2613], ["H", 0.3333, 0.5, 0.2613], ["H", 0.5, 0.8333, 0.2613], ["H", 0.6667, 0.6667, 0.2613], ["H", 0.6667, 0.1667, 0.2613], ["H", 0.8333, 0.5, 0.2613], ["H", 0.0, 0.8333, 0.2613], ["H", 1.0, 0.3333, 0.2613], ["Al", 0.3825, 0.04, 0.9385], ["O", 0.002, 0.4969, 0.6459], ["Al", 0.005, 0.2983, 0.9389], ["O", 0.69, 0.8498, 0.9596], ["Al", 0.9951, 0.7482, 0.7234], ["O", 0.0677, 0.1086, 0.8036], ["O", 0.7634, 0.8864, 0.8121], ["O", 0.8292, 0.0294, 0.6961], ["N", 0.8183, 0.685, 0.8441], ["O", 0.9087, 0.8398, 0.7081], ["O", 0.3109, 0.5273, 0.6994], ["Al", 0.6236, 0.9202, 0.8207], ["O", 0.6344, 0.1321, 0.6936], ["Al", 0.8975, 0.9884, 0.786], ["N", 0.8917, 0.195, 0.8559], ["O", 0.3509, 0.6829, 0.6478], ["O", 0.1459, 0.8551, 0.7436], ["Hf", 0.7442, 0.6892, 0.8013], ["Al", 0.1714, 0.8203, 0.9001], ["O", 0.0374, 0.4933, 0.9597], ["O", 0.9717, 0.0017, 0.8593], ["Al", 0.4448, 0.4589, 0.7896], ["O", 0.8822, 0.6059, 0.7963], ["N", 0.6948, 0.5124, 0.9074], ["Hf", 0.8542, 0.4986, 0.9316], ["N", 0.3149, 0.5208, 0.8012], ["Al", 0.3254, 0.6861, 0.8211], ["O", 0.4529, 0.476, 0.8741], ["O", 0.4186, 0.4872, 0.7534], ["O", 0.0057, 0.5358, 0.7498], ["N", 0.8484, 0.6615, 0.6531], ["N", 0.9512, 0.4754, 0.8517], ["O", 0.5329, 0.7335, 0.9135], ["N", 0.344, 0.6429, 0.8571], ["O", 0.6109, 0.9059, 0.8605], ["O", 0.6222, 0.7228, 0.7633], ["N", 0.3441, 0.0216, 0.6969], ["O", 0.0539, 0.6625, 0.6979], ["O", 0.6394, 0.6654, 0.7026], ["Al", 0.4782, 0.984, 0.7117], ["O", 0.2582, 0.987, 0.7954], ["N", 0.1279, 0.369, 0.7438], ["O", 0.4658, 0.0226, 0.6472], ["Hf", 0.2098, 0.6138, 0.932], ["Hf", 0.6862, 0.6754, 0.9298], ["O", 0.5269, 0.8703, 0.6971], ["N", 0.9775, 0.133, 0.9152], ["N", 0.1818, 0.4465, 0.9112], ["O", 0.0751, 0.8051, 0.8677], ["Hf", 0.16, 0.1165, 0.9361], ["O", 0.128, 0.1925, 0.6998], ["O", 0.1167, 0.2978, 0.6468], ["O", 0.0585, 0.6541, 0.9166], ["Al", 0.2899, 0.9689, 0.6594], ["O", 0.441, 0.3442, 0.696], ["N", 0.6357, 0.3384, 0.8425], ["N", 0.462, 0.8232, 0.7978], ["O", 0.833, 0.659, 0.9564], ["Al", 0.9235, 0.8299, 0.8691], ["O", 0.8652, 0.0953, 0.7623], ["Hf", 0.6449, 0.5055, 0.8623], ["Hf", 0.0036, 0.6557, 0.8333], ["O", 0.8173, 0.8258, 0.8996], ["Hf", 0.4937, 0.2191, 0.6763], ["Al", 0.2337, 0.1267, 0.7883], ["Al", 0.0481, 0.1653, 0.8409], ["Al", 0.977, 0.329, 0.6582], ["O", 0.142, 0.2908, 0.9607], ["O", 0.3278, 0.7964, 0.9039], ["N", 0.9577, 0.3438, 0.6967], ["Al", 0.6902, 0.0166, 0.6728], ["Hf", 0.7946, 0.2923, 0.8321], ["N", 0.5058, 0.9946, 0.9581], ["Hf", 0.8107, 0.4682, 0.7635], ["Hf", 0.821, 0.0265, 0.8844], ["N", 0.6822, 0.8579, 0.6537], ["O", 0.3735, 0.7028, 0.9601], ["O", 0.5236, 0.5461, 0.6502], ["Hf", 0.292, 0.8421, 0.7768], ["O", 0.5311, 0.1686, 0.9173], ["O", 0.428, 0.9994, 0.7474], ["N", 0.2052, 0.9649, 0.9227], ["Al", 0.4414, 0.6761, 0.768], ["Al", 0.2851, 0.3807, 0.8912], ["O", 0.9798, 0.9934, 0.9621], ["N", 0.1866, 0.3324, 0.8557], ["Hf", 0.5123, 0.3315, 0.9344], ["Al", 0.5379, 0.8545, 0.9418], ["Al", 0.8518, 0.8961, 0.6756], ["O", 0.6765, 0.2804, 0.7874], ["O", 0.7877, 0.2684, 0.7425], ["Al", 0.2796, 0.0234, 0.7334], ["O", 0.9256, 0.3473, 0.7949], ["N", 0.2974, 0.1422, 0.6499], ["Al", 0.1471, 0.1629, 0.6625], ["O", 0.6877, 0.0103, 0.9187], ["O", 0.2596, 0.1601, 0.7494], ["Hf", 0.4873, 0.6909, 0.675], ["N", 0.282, 0.6668, 0.7509], ["O", 0.321, 0.2739, 0.9123], ["N", 0.8363, 0.1759, 0.9606], ["N", 0.3552, 0.175, 0.9605], ["Al", 0.8458, 0.0258, 0.946], ["O", 0.7088, 0.0963, 0.8095], ["O", 0.8148, 0.1753, 0.6479], ["O", 0.6244, 0.4771, 0.7825], ["Al", 0.7516, 0.7406, 0.7356], ["Al", 0.7777, 0.297, 0.7056], ["Hf", 0.6706, 0.5349, 0.6755], ["N", 0.164, 0.6756, 0.8065], ["Al", 0.5639, 0.3207, 0.8063], ["Al", 0.7797, 0.1892, 0.7764], ["O", 0.8979, 0.3521, 0.9127], ["Al", 0.6711, 0.1579, 0.941], ["O", 0.9963, 0.0019, 0.6511], ["O", 0.1541, 0.8114, 0.646], ["Hf", 0.3036, 0.361, 0.7227], ["Hf", 0.0328, 0.3827, 0.8767], ["Hf", 0.1455, 0.5423, 0.7174], ["Hf", 0.1292, 0.4904, 0.7799], ["Al", 0.4616, 0.774, 0.8816], ["O", 0.8222, 0.621, 0.7373], ["O", 0.6256, 0.3538, 0.6466], ["O", 0.3854, 0.2818, 0.8017], ["O", 0.5351, 0.5124, 0.9566], ["Al", 0.0095, 0.6544, 0.661], ["O", 0.8795, 0.838, 0.769], ["O", 0.5439, 0.5558, 0.8237], ["N", 0.6956, 0.3421, 0.9568], ["Al", 0.3614, 0.498, 0.8422], ["O", 0.6957, 0.3932, 0.7005], ["Hf", 0.9696, 0.1959, 0.7227]]}, "structure_after_r2scan": {"lattice_angstrom": [[9.567, 5.524, 0.0], [-9.567, 5.524, 0.0], [0.0, 0.0, 46.115]], "sites_fractional": [["Ga", 0.9952, 0.4991, 0.6049], ["Ga", 0.1594, 0.8295, 0.6049], ["Ga", 0.9926, 0.9966, 0.6091], ["Ga", 0.1604, 0.331, 0.6067], ["Ga", 0.3318, 0.6695, 0.6088], ["Ga", 0.3259, 0.1658, 0.6092], ["Ga", 0.4981, 0.5041, 0.6099], ["Ga", 0.6655, 0.8353, 0.6125], ["Ga", 0.4918, 0.0008, 0.6082], ["Ga", 0.6581, 0.3353, 0.6077], ["Ga", 0.8283, 0.665, 0.6116], ["Ga", 0.8219, 0.1615, 0.6072], ["N", 0.1643, 0.6649, 0.5933], ["N", 0.3253, 0.9989, 0.5935], ["N", 0.1586, 0.1633, 0.5944], ["N", 0.329, 0.4992, 0.5954], ["N", 0.5004, 0.8371, 0.5953], ["N", 0.4904, 0.3345, 0.5944], ["N", 0.6655, 0.6694, 0.5958], ["N", 0.8291, 0.999, 0.5949], ["N", 0.6589, 0.168, 0.5944], ["N", 0.8276, 0.4999, 0.5943], ["N", 0.9922, 0.8311, 0.5947], ["N", 0.9923, 0.3298, 0.594], ["Ga", 0.1676, 0.6667, 0.5513], ["Ga", 0.3331, 0.0006, 0.5517], ["Ga", 0.1657, 0.1655, 0.5522], ["Ga", 0.3337, 0.5002, 0.5526], ["Ga", 0.5013, 0.8343, 0.553], ["Ga", 0.4981, 0.3338, 0.5524], ["Ga", 0.6671, 0.6677, 0.5533], ["Ga", 0.8324, 0.9989, 0.5526], ["Ga", 0.6653, 0.1669, 0.5521], ["Ga", 0.8318, 0.5006, 0.5521], ["Ga", 0.9977, 0.8328, 0.5523], ["Ga", 0.9989, 0.3323, 0.5516], ["N", 0.0, 0.5, 0.5382], ["N", 0.1667, 0.8333, 0.5382], ["N", 0.0, 0.0, 0.5382], ["N", 0.1667, 0.3333, 0.5382], ["N", 0.3333, 0.6667, 0.5382], ["N", 0.3333, 0.1667, 0.5382], ["N", 0.5, 0.5, 0.5382], ["N", 0.6667, 0.8333, 0.5382], ["N", 0.5, 0.0, 0.5382], ["N", 0.6667, 0.3333, 0.5382], ["N", 0.8333, 0.6667, 0.5382], ["N", 0.8333, 0.1667, 0.5382], ["Ga", 0.0, 0.5, 0.4958], ["Ga", 0.1667, 0.8333, 0.4958], ["Ga", 0.0, 0.0, 0.4958], ["Ga", 0.1667, 0.3333, 0.4958], ["Ga", 0.3333, 0.6667, 0.4958], ["Ga", 0.3333, 0.1667, 0.4958], ["Ga", 0.5, 0.5, 0.4958], ["Ga", 0.6667, 0.8333, 0.4958], ["Ga", 0.5, 0.0, 0.4958], ["Ga", 0.6667, 0.3333, 0.4958], ["Ga", 0.8333, 0.6667, 0.4958], ["Ga", 0.8333, 0.1667, 0.4958], ["N", 0.1667, 0.6667, 0.4819], ["N", 0.3333, 1.0, 0.4819], ["N", 0.1667, 0.1667, 0.4819], ["N", 0.3333, 0.5, 0.4819], ["N", 0.5, 0.8333, 0.4819], ["N", 0.5, 0.3333, 0.4819], ["N", 0.6667, 0.6667, 0.4819], ["N", 0.8333, 1.0, 0.4819], ["N", 0.6667, 0.1667, 0.4819], ["N", 0.8333, 0.5, 0.4819], ["N", 0.0, 0.8333, 0.4819], ["N", 1.0, 0.3333, 0.4819], ["Ga", 0.1667, 0.6667, 0.4395], ["Ga", 0.3333, 1.0, 0.4395], ["Ga", 0.1667, 0.1667, 0.4395], ["Ga", 0.3333, 0.5, 0.4395], ["Ga", 0.5, 0.8333, 0.4395], ["Ga", 0.5, 0.3333, 0.4395], ["Ga", 0.6667, 0.6667, 0.4395], ["Ga", 0.8333, 1.0, 0.4395], ["Ga", 0.6667, 0.1667, 0.4395], ["Ga", 0.8333, 0.5, 0.4395], ["Ga", 0.0, 0.8333, 0.4395], ["Ga", 1.0, 0.3333, 0.4395], ["N", 0.0, 0.5, 0.4256], ["N", 0.1667, 0.8333, 0.4256], ["N", 0.0, 0.0, 0.4256], ["N", 0.1667, 0.3333, 0.4256], ["N", 0.3333, 0.6667, 0.4256], ["N", 0.3333, 0.1667, 0.4256], ["N", 0.5, 0.5, 0.4256], ["N", 0.6667, 0.8333, 0.4256], ["N", 0.5, 0.0, 0.4256], ["N", 0.6667, 0.3333, 0.4256], ["N", 0.8333, 0.6667, 0.4256], ["N", 0.8333, 0.1667, 0.4256], ["Ga", 0.0, 0.5, 0.3831], ["Ga", 0.1667, 0.8333, 0.3831], ["Ga", 0.0, 0.0, 0.3831], ["Ga", 0.1667, 0.3333, 0.3831], ["Ga", 0.3333, 0.6667, 0.3831], ["Ga", 0.3333, 0.1667, 0.3831], ["Ga", 0.5, 0.5, 0.3831], ["Ga", 0.6667, 0.8333, 0.3831], ["Ga", 0.5, 0.0, 0.3831], ["Ga", 0.6667, 0.3333, 0.3831], ["Ga", 0.8333, 0.6667, 0.3831], ["Ga", 0.8333, 0.1667, 0.3831], ["N", 0.1667, 0.6667, 0.3693], ["N", 0.3333, 1.0, 0.3693], ["N", 0.1667, 0.1667, 0.3693], ["N", 0.3333, 0.5, 0.3693], ["N", 0.5, 0.8333, 0.3693], ["N", 0.5, 0.3333, 0.3693], ["N", 0.6667, 0.6667, 0.3693], ["N", 0.8333, 1.0, 0.3693], ["N", 0.6667, 0.1667, 0.3693], ["N", 0.8333, 0.5, 0.3693], ["N", 0.0, 0.8333, 0.3693], ["N", 1.0, 0.3333, 0.3693], ["H", 0.3333, 1.0, 0.3471], ["H", 0.1667, 0.1667, 0.3471], ["H", 0.3333, 0.5, 0.3471], ["H", 0.5, 0.8333, 0.3471], ["H", 0.6667, 0.6667, 0.3471], ["H", 0.6667, 0.1667, 0.3471], ["H", 0.8333, 0.5, 0.3471], ["H", 0.0, 0.8333, 0.3471], ["H", 1.0, 0.3333, 0.3471], ["Ga", 0.0082, 0.4965, 0.9999], ["Ga", 0.1715, 0.8356, 0.0069], ["Ga", 0.0024, 0.0021, 0.0015], ["Ga", 0.1677, 0.3271, 0.9993], ["Ga", 0.3456, 0.6712, 0.0001], ["Ga", 0.3421, 0.1706, 0.0002], ["Ga", 0.5065, 0.5003, 0.9974], ["Ga", 0.6758, 0.8367, 0.0015], ["Ga", 0.5061, 0.0003, 0.999], ["Ga", 0.6749, 0.3344, 0.9974], ["Ga", 0.8375, 0.6648, 0.9973], ["Ga", 0.8369, 0.1719, 0.0005], ["N", 0.1744, 0.6682, 0.0132], ["N", 0.3391, 0.0004, 0.0146], ["N", 0.1723, 0.1645, 0.0148], ["N", 0.3382, 0.4991, 0.012], ["N", 0.5083, 0.8352, 0.0145], ["N", 0.51, 0.3391, 0.0136], ["N", 0.6728, 0.6669, 0.0127], ["N", 0.8375, 0.003, 0.0152], ["N", 0.6678, 0.168, 0.0145], ["N", 0.843, 0.5031, 0.0126], ["N", 0.0013, 0.8313, 0.0134], ["N", 0.0069, 0.3346, 0.0151], ["Ga", 0.1673, 0.6648, 0.0567], ["Ga", 0.3363, 0.0023, 0.057], ["Ga", 0.1676, 0.167, 0.0564], ["Ga", 0.3342, 0.499, 0.0552], ["Ga", 0.5014, 0.8344, 0.0564], ["Ga", 0.5024, 0.335, 0.0556], ["Ga", 0.667, 0.666, 0.0556], ["Ga", 0.8334, 0.001, 0.0568], ["Ga", 0.6668, 0.1675, 0.056], ["Ga", 0.8339, 0.4998, 0.0553], ["Ga", 0.9979, 0.8326, 0.0567], ["Ga", 0.0007, 0.3329, 0.0565], ["N", 0.0, 0.5, 0.0702], ["N", 0.1667, 0.8333, 0.0702], ["N", 0.0, 0.0, 0.0702], ["N", 0.1667, 0.3333, 0.0702], ["N", 0.3333, 0.6667, 0.0702], ["N", 0.3333, 0.1667, 0.0702], ["N", 0.5, 0.5, 0.0702], ["N", 0.6667, 0.8333, 0.0702], ["N", 0.5, 0.0, 0.0702], ["N", 0.6667, 0.3333, 0.0702], ["N", 0.8333, 0.6667, 0.0702], ["N", 0.8333, 0.1667, 0.0702], ["Ga", 0.0, 0.5, 0.1126], ["Ga", 0.1667, 0.8333, 0.1126], ["Ga", 0.0, 0.0, 0.1126], ["Ga", 0.1667, 0.3333, 0.1126], ["Ga", 0.3333, 0.6667, 0.1126], ["Ga", 0.3333, 0.1667, 0.1126], ["Ga", 0.5, 0.5, 0.1126], ["Ga", 0.6667, 0.8333, 0.1126], ["Ga", 0.5, 0.0, 0.1126], ["Ga", 0.6667, 0.3333, 0.1126], ["Ga", 0.8333, 0.6667, 0.1126], ["Ga", 0.8333, 0.1667, 0.1126], ["N", 0.1667, 0.6667, 0.1265], ["N", 0.3333, 1.0, 0.1265], ["N", 0.1667, 0.1667, 0.1265], ["N", 0.3333, 0.5, 0.1265], ["N", 0.5, 0.8333, 0.1265], ["N", 0.5, 0.3333, 0.1265], ["N", 0.6667, 0.6667, 0.1265], ["N", 0.8333, 1.0, 0.1265], ["N", 0.6667, 0.1667, 0.1265], ["N", 0.8333, 0.5, 0.1265], ["N", 0.0, 0.8333, 0.1265], ["N", 1.0, 0.3333, 0.1265], ["Ga", 0.1667, 0.6667, 0.169], ["Ga", 0.3333, 1.0, 0.169], ["Ga", 0.1667, 0.1667, 0.169], ["Ga", 0.3333, 0.5, 0.169], ["Ga", 0.5, 0.8333, 0.169], ["Ga", 0.5, 0.3333, 0.169], ["Ga", 0.6667, 0.6667, 0.169], ["Ga", 0.8333, 1.0, 0.169], ["Ga", 0.6667, 0.1667, 0.169], ["Ga", 0.8333, 0.5, 0.169], ["Ga", 0.0, 0.8333, 0.169], ["Ga", 1.0, 0.3333, 0.169], ["N", 0.0, 0.5, 0.1828], ["N", 0.1667, 0.8333, 0.1828], ["N", 0.0, 0.0, 0.1828], ["N", 0.1667, 0.3333, 0.1828], ["N", 0.3333, 0.6667, 0.1828], ["N", 0.3333, 0.1667, 0.1828], ["N", 0.5, 0.5, 0.1828], ["N", 0.6667, 0.8333, 0.1828], ["N", 0.5, 0.0, 0.1828], ["N", 0.6667, 0.3333, 0.1828], ["N", 0.8333, 0.6667, 0.1828], ["N", 0.8333, 0.1667, 0.1828], ["Ga", 0.0, 0.5, 0.2253], ["Ga", 0.1667, 0.8333, 0.2253], ["Ga", 0.0, 0.0, 0.2253], ["Ga", 0.1667, 0.3333, 0.2253], ["Ga", 0.3333, 0.6667, 0.2253], ["Ga", 0.3333, 0.1667, 0.2253], ["Ga", 0.5, 0.5, 0.2253], ["Ga", 0.6667, 0.8333, 0.2253], ["Ga", 0.5, 0.0, 0.2253], ["Ga", 0.6667, 0.3333, 0.2253], ["Ga", 0.8333, 0.6667, 0.2253], ["Ga", 0.8333, 0.1667, 0.2253], ["N", 0.1667, 0.6667, 0.2392], ["N", 0.3333, 1.0, 0.2392], ["N", 0.1667, 0.1667, 0.2392], ["N", 0.3333, 0.5, 0.2392], ["N", 0.5, 0.8333, 0.2392], ["N", 0.5, 0.3333, 0.2392], ["N", 0.6667, 0.6667, 0.2392], ["N", 0.8333, 1.0, 0.2392], ["N", 0.6667, 0.1667, 0.2392], ["N", 0.8333, 0.5, 0.2392], ["N", 0.0, 0.8333, 0.2392], ["N", 1.0, 0.3333, 0.2392], ["H", 0.3333, 1.0, 0.2613], ["H", 0.1667, 0.1667, 0.2613], ["H", 0.3333, 0.5, 0.2613], ["H", 0.5, 0.8333, 0.2613], ["H", 0.6667, 0.6667, 0.2613], ["H", 0.6667, 0.1667, 0.2613], ["H", 0.8333, 0.5, 0.2613], ["H", 0.0, 0.8333, 0.2613], ["H", 1.0, 0.3333, 0.2613], ["Al", 0.3823, 0.0377, 0.9388], ["O", 0.0026, 0.495, 0.6458], ["Al", 0.0068, 0.2975, 0.9388], ["O", 0.6889, 0.8479, 0.9597], ["Al", 0.9939, 0.7442, 0.7236], ["O", 0.0667, 0.1042, 0.8036], ["O", 0.7619, 0.88, 0.8121], ["O", 0.8289, 0.0259, 0.6962], ["N", 0.8181, 0.6809, 0.8439], ["O", 0.9081, 0.8355, 0.708], ["O", 0.3107, 0.5244, 0.6993], ["Al", 0.623, 0.915, 0.8206], ["O", 0.6342, 0.1284, 0.6937], ["Al", 0.8959, 0.983, 0.7862], ["N", 0.8913, 0.1894, 0.8555], ["O", 0.3519, 0.6805, 0.6477], ["O", 0.1456, 0.851, 0.7435], ["Hf", 0.7444, 0.6829, 0.8012], ["Al", 0.1709, 0.817, 0.9003], ["O", 0.0387, 0.4908, 0.9598], ["O", 0.9718, 0.9973, 0.8593], ["Al", 0.4443, 0.4544, 0.7895], ["O", 0.8829, 0.5998, 0.7964], ["N", 0.6934, 0.509, 0.9076], ["Hf", 0.8533, 0.495, 0.9311], ["N", 0.3174, 0.5194, 0.8011], ["Al", 0.3246, 0.6812, 0.8212], ["O", 0.4523, 0.4726, 0.8745], ["O", 0.4185, 0.478, 0.7532], ["O", 0.0063, 0.5322, 0.75], ["N", 0.8464, 0.6566, 0.6529], ["N", 0.9515, 0.4693, 0.8513], ["O", 0.5316, 0.7301, 0.9135], ["N", 0.3433, 0.6381, 0.8571], ["O", 0.6109, 0.9018, 0.8605], ["O", 0.6206, 0.7169, 0.7633], ["N", 0.3441, 0.0188, 0.6971], ["O", 0.0521, 0.659, 0.698], ["O", 0.6397, 0.6641, 0.7026], ["Al", 0.4782, 0.9807, 0.7118], ["O", 0.2565, 0.9829, 0.7951], ["N", 0.1284, 0.3658, 0.7435], ["O", 0.4645, 0.0213, 0.6471], ["Hf", 0.2102, 0.6108, 0.9316], ["Hf", 0.6855, 0.6724, 0.9296], ["O", 0.5261, 0.8671, 0.6968], ["N", 0.9772, 0.1314, 0.9149], ["N", 0.1803, 0.4418, 0.9115], ["O", 0.0746, 0.8003, 0.8679], ["Hf", 0.157, 0.1119, 0.9357], ["O", 0.1266, 0.188, 0.7001], ["O", 0.1164, 0.2951, 0.6468], ["O", 0.0578, 0.6506, 0.9167], ["Al", 0.289, 0.9673, 0.6597], ["O", 0.4442, 0.3445, 0.6954], ["N", 0.6357, 0.3361, 0.8423], ["N", 0.4613, 0.8193, 0.7981], ["O", 0.8321, 0.6563, 0.9564], ["Al", 0.9237, 0.8256, 0.8689], ["O", 0.8637, 0.0892, 0.7623], ["Hf", 0.6436, 0.5016, 0.8619], ["Hf", 0.0042, 0.6506, 0.8332], ["O", 0.8174, 0.8212, 0.8994], ["Hf", 0.4951, 0.2166, 0.6765], ["Al", 0.233, 0.1232, 0.7883], ["Al", 0.0478, 0.1608, 0.8409], ["Al", 0.9772, 0.3268, 0.6584], ["O", 0.1404, 0.2855, 0.9609], ["O", 0.3274, 0.7932, 0.9038], ["N", 0.958, 0.3411, 0.6968], ["Al", 0.6905, 0.0131, 0.6732], ["Hf", 0.7934, 0.2879, 0.8316], ["N", 0.506, 0.9923, 0.9582], ["Hf", 0.8108, 0.4632, 0.7635], ["Hf", 0.8193, 0.0209, 0.8839], ["N", 0.6829, 0.8558, 0.6536], ["O", 0.3728, 0.7007, 0.9601], ["O", 0.524, 0.5443, 0.6501], ["Hf", 0.2919, 0.838, 0.7771], ["O", 0.53, 0.1653, 0.9172], ["O", 0.4286, 0.9962, 0.7474], ["N", 0.2042, 0.9596, 0.9237], ["Al", 0.4416, 0.6747, 0.7688], ["Al", 0.2838, 0.3768, 0.8911], ["O", 0.9772, 0.9906, 0.962], ["N", 0.1868, 0.3275, 0.8556], ["Hf", 0.5095, 0.3282, 0.9334], ["Al", 0.5373, 0.8524, 0.9414], ["Al", 0.8514, 0.8937, 0.6759], ["O", 0.6765, 0.276, 0.7876], ["O", 0.7877, 0.2624, 0.7424], ["Al", 0.2799, 0.0197, 0.7338], ["O", 0.9247, 0.3412, 0.7945], ["N", 0.2962, 0.1398, 0.65], ["Al", 0.1459, 0.1599, 0.6628], ["O", 0.6882, 0.0074, 0.9189], ["O", 0.2585, 0.1558, 0.7494], ["Hf", 0.4854, 0.6864, 0.6754], ["N", 0.2834, 0.6638, 0.7508], ["O", 0.3176, 0.2674, 0.9118], ["N", 0.8366, 0.1749, 0.9604], ["N", 0.3551, 0.1731, 0.9603], ["Al", 0.8447, 0.0244, 0.9455], ["O", 0.7086, 0.0908, 0.8095], ["O", 0.8152, 0.1729, 0.6478], ["O", 0.6244, 0.4725, 0.7826], ["Al", 0.7512, 0.7376, 0.7358], ["Al", 0.7778, 0.2934, 0.7057], ["Hf", 0.6689, 0.5313, 0.6761], ["N", 0.1637, 0.6704, 0.8065], ["Al", 0.5626, 0.3159, 0.8061], ["Al", 0.7786, 0.1833, 0.7763], ["O", 0.8969, 0.3497, 0.9127], ["Al", 0.6711, 0.1567, 0.9409], ["O", 0.9952, 0.9995, 0.651], ["O", 0.1531, 0.8093, 0.6461], ["Hf", 0.304, 0.3576, 0.7226], ["Hf", 0.0309, 0.3758, 0.8764], ["Hf", 0.1463, 0.5408, 0.7177], ["Hf", 0.1292, 0.4853, 0.78], ["Al", 0.4605, 0.7696, 0.8814], ["O", 0.8213, 0.617, 0.7375], ["O", 0.6242, 0.3496, 0.6465], ["O", 0.3847, 0.277, 0.8016], ["O", 0.5338, 0.5087, 0.9565], ["Al", 0.0084, 0.6514, 0.6612], ["O", 0.8792, 0.8337, 0.769], ["O", 0.5432, 0.5498, 0.824], ["N", 0.694, 0.3386, 0.9565], ["Al", 0.3618, 0.4941, 0.8421], ["O", 0.6966, 0.3899, 0.7003], ["Hf", 0.9689, 0.1932, 0.7232]]}, "definitions": "The barrier for holes is the channel's valence edge less the insulator's, and that for electrons is the insulator's conduction edge less the channel's. By our own rule, the glass's valence edge passes over one filled level for every 20 anions, which in oxides usually puts it 0.2 to 0.7 eV under the highest, and with nitrogen can put it further. Its conduction edge passes over up to as many empty levels that are spread over fewer than ten atoms.", "run_times": ["r²SCAN and HSE06 on the channel's crystal (4 atoms): 11 s on 16 vCPUs (Intel Xeon).", "melt, quench and vibrations of the glass with PET-MAD, 6 runs (119 atoms): 1,977 to 2,906 s each on 4 vCPUs (AMD EPYC).", "r²SCAN relaxation of the glass in the DFT code, 6 runs (119 atoms): 274 to 944 s each on 16 vCPUs (Intel Xeon).", "levels of the glass in the DFT code, once with HSE06 and twice with dielectric-dependent PBE0, 6 runs (119 atoms): 588 to 888 s each on 16 vCPUs (Intel Xeon).", "melt and quench of the insulator on the channel with PET-MAD, 10 runs (300 atoms): 1,550 to 3,020 s each on 16 vCPUs (AMD EPYC).", "r²SCAN relaxation of the stack in the DFT code, 10 runs (390 atoms): 512 to 1,685 s each on 16 vCPUs (Intel Xeon)."]}